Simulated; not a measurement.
{"formula": "Sc7Rh2Te2", "space_group": "Imm2", "property": "magnetic ground state among collinear orders", "method": {"name": "r²SCAN", "program": "dft", "known_error": "On metals with no moment on V to Ni or in an f shell in our tests, it told rightly whether a magnet has a net moment or is an antiferromagnet in 4 of 7, gave moments to 7 of 18 that have no magnetic order, and made weak magnets' moments several times too large. Its competing phases and elements may have used any of our builds. Put on one zero, their energies agreed within 0.13 meV per atom in nine of ten, but about one magnetic run in fifty ended in another state."}, "notes": ["The values leave out spin–orbit coupling."], "values": {"magnetic_order": "none", "kind_of_order_is_decided_in_this_method": true, "net_moment_μB_per_formula_unit": 0.0}, "structure": {"cell": {"a": 3.734, "b": 14.591, "c": 8.899}, "sites": [["Sc", "2a", 0, 0, 0], ["Sc", "4d", 0, 0.132, 0.414], ["Sc", "4d", 0, 0.3154, 0.629], ["Sc", "4d", 0, 0.3534, 0.2667], ["Rh", "4d", 0, 0.2366, 0.9375], ["Te", "2a", 0, 0, 0.6633], ["Te", "2b", 0, 0.5, 0.7628]], "relaxed_in": "r²SCAN", "starting_structure": "a calculated one from the Alexandria database"}, "ground_state": {"method": "r²SCAN", "program": "dft", "energy_above_hull_meV_per_atom": 4}, "notes_on_the_results": {"notes": ["No lower state came from starting with parallel or opposed spins. The relaxation ended with a net 0.12 μB in its cell of 11 atoms, which counts as only a trace, so the final run had no spin."]}}